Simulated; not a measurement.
{"formula": "Zr3Co2CuAl3", "space_group": "P-62m", "property": "surface energy and work function", "of": {"face": "(1 1 -2 1)", "terminations": ["2 Co, with 2 Zr at 0.23 Å beneath it as cut", "CuAl, with Zr at 0.43 Å beneath it as cut"]}, "method": {"name": "r²SCAN on a slab", "program": "dft", "known_error": "In our r²SCAN tests on four faces of Fe and Ni, work functions were 0.25 to 1.0 eV too low, and Fe's mean surface energy matched measurement; other magnets' are untested."}, "notes": ["The slab was started in the crystal's magnetic order, and no other was tried at the face.", "The surface stress is rough: in our test on one face of a metal, it went from 0.8 to 1.9 N/m with the mesh and the thickness.", "The moments are sizes, for each element's outermost atoms, however deep those lie. Each is within a sphere whose radius is about 0.4 of its atom's shortest bond, so a change in that bond at the face changes the value by that alone.", "The cut breaks 15.1 Zr–Al (2.90 to 3.02 Å), 10.1 Zr–Co (2.72 Å), 5.0 Cu–Al (2.47 Å), 5.0 Zr–Zr (3.35 Å), 3.4 Co–Al (2.66 Å) and 1.7 Zr–Cu (2.88 Å) bonds per nm², for the two new faces together.", "The slab's two sides differ, so its energy and stress are their means, and any pair of numbers is in the order of the terminations.", "The slab is bare and stoichiometric. A learned potential (PET-OMat) chose its cut and starting positions, from which r²SCAN relaxed it, with its middle held. A reconstruction may have been missed, and no other thickness was tried.", "The remaining notes are on the crystal's structure and ground state.", "r²SCAN can give a metal moments that are too large, or that the real one lacks, and can choose the wrong order."], "values": {"mean_surface_energy_J_per_m2": 1.96, "work_function_eV": [3.98, 4.38], "mean_tensile_surface_stress_averaged_over_directions_N_per_m": 1.6, "outer_atoms_move_out_from_slab_middle_A": [{"Co": -0.27}, {"Al": -0.09, "Cu": -0.05}], "moment_within_spheres_of_topmost_atoms_μB": [{"Co": 1.17}, {"Co": 1.18}], "their_moment_within_spheres_in_the_crystal_μB": [{"Co": 1.22}, {"Co": 1.22}]}, "structure": {"cell": {"a": 7.062, "c": 3.348}, "sites": [["Zr", "3f", 0.4072, 0, 0], ["Co", "2d", "1/3", "2/3", 0.5], ["Cu", "1a", 0, 0, 0], ["Al", "3g", 0.7426, 0, 0.5]], "relaxed_in": "r²SCAN", "starting_structure": "a calculated one from the Open Quantum Materials Database", "slab": {"atoms": 45, "thickness_A": 12.1, "surface_cell": {"a": 7.82, "b": 7.82, "gamma": 103.0}}}, "ground_state": {"method": "r²SCAN", "program": "dft", "energy_above_hull_meV_per_atom": 0, "magnetic_order": "antiferromagnetic"}, "run_times": {"this_property": ["The learned potential PET-OMat, first guess at the structure, which DFT may not use (9 atoms): 10 s on 4 vCPUs (AMD EPYC).", "The learned potential PET-OMat, screening and relaxations of candidate slabs, 3 runs (at most 96 atoms): from 53 s (1 face) to 3.4 min (9 faces) on 16 vCPUs (AMD EPYC), summing to 5.4 min.", "r²SCAN relaxation in a fixed cell, 5 runs (spin-polarised, cell with vacuum): from 2.6 min (27 atoms, 33 k-points, 6 steps) to 4.8 min (45 atoms, 25 k-points, 6 steps) on 16 vCPUs, summing to 19 min.", "r²SCAN single point, 9 runs (spin-polarised): from 84 s (9 atoms, 1,496 k-points) to 7.5 min (45 atoms, 49 k-points, cell with vacuum) on 16 vCPUs, summing to 28 min.", "Together these used 14 vCPU-hours.", "These runs were for 5 cuts of its faces together."]}}